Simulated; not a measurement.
{"formula": "Sr2HfTaO6", "space_group": "Fm-3m", "property": "optical response and colour of a metal", "method": {"name": "r²SCAN", "program": "dft", "known_error": "In our tests on 21 metals, its reflectance near 633 nm missed the measured one by 4 percentage points in the median, but by 19 to 28 in copper, TiN and AuAl₂, and in an earlier test by 38 in VN."}, "notes": ["The spectrum is that of independent particles, without local fields or spin–orbit coupling. The free electrons' damping isn't calculated, but taken as 0.1 eV. The transitions between bands are smeared by 0.1 eV, and their lifetimes, which would smooth peaks and dips, are left out.", "A reflectance is a flat surface's at normal incidence, and the colour is that of its mirror reflection in daylight. They and ε are means over polarisations. The film is free-standing and has that mean ε, and the sunlight is AM1.5G. The sphere is far smaller than the wavelength, and a value for a range is a mean over photon energy. The dip is the lowest clear local minimum from 390 to 750 nm, and its place is only rough.", "The lowest plasmon is taken as the first energy at which ε₁ rises through zero with an ε₂ under 2, or under 5 if that zero is sharp. The strongest peak of energy loss can lie far higher."], "values": {"unscreened_plasma_energy_of_free_electrons_eV": 3.7, "lowest_plasmon_eV": 1.67, "interband_onset_eV": null, "width_of_clear_window_above_plasmon_eV": 0.1, "reflectance_percent": {"450 nm": 5, "550 nm": 1, "633 nm": 14, "650 nm": 15}, "permittivity_at_633_nm": {"ε1": 0.13, "ε2": 0.98}, "dip_in_reflectance": {"wavelength_nm": 560, "reflectance_percent": 1}, "interband_ε2": {"0.5 eV": 0.29, "0.75 eV": 0.08, "1 eV": 0.02, "1.25 eV": 0.01, "1.5 eV": 0.01, "2 eV": 0.59, "3 eV": 0.22, "5 eV": 0.17}, "colour_CIELAB": {"L*": 20, "a*": 33, "b*": -10, "C*": 34}, "sunlight_absorbed_by_an_opaque_piece_percent": 57, "daylight_through_a_10_nm_film_percent": 95, "absorption_of_a_small_sphere_in_water_um2_per_um3": {"400 to 700 nm": 5.6, "700 to 1350 nm": 39}, "mean_interband_ε2_from_800_to_2500_nm": 0.05}, "structure": {"cell": {"a": 8.147}, "sites": [["Sr", "8c", 0.25, 0.25, 0.25], ["Hf", "4a", 0, 0, 0], ["Ta", "4b", 0.5, 0.5, 0.5], ["O", "24e", 0.2539, 0, 0]], "relaxed_in": "r²SCAN", "starting_structure": "a calculated one from the Alexandria database"}, "ground_state": {"method": "r²SCAN", "program": "dft", "energy_above_hull_meV_per_atom": 75, "magnetic_order": "none"}, "notes_on_the_results": {"notes": ["With the transitions between bands, the lowest plasmon lies at 1.67 eV, where the mean ε₁ rises through zero and ε₂, with the free electrons' part, is 0.62.", "Up to 8 eV, the mean ε₂ of the transitions between bands has local peaks of 1.2 at 1.8 eV, 0.70 at 4.0 eV, 4.3 at 6.3 eV and 7.6 at 7.4 eV. It is already over 1 at 0.3 eV, the lowest energy that is looked at, so no onset is given. But it falls under 1 higher up. Counting only energies below 5 eV, it stays there longest from 1.93 eV, and that stretch ends at 5.47 eV. It stays under 1 from the plasmon up to 1.77 eV, which is a clear window of 0.10 eV.", "Between 0.5 and 5 eV, a small sphere of it in water absorbs with its most prominent peak at 1.33 eV, where its cross-section for each volume is 241 μm² per μm³ and ε is −3.5 + 0.58i. The sphere's plasmon needs ε₁ near −3.5 and a small ε₂."]}, "run_times": {"this_property": ["r²SCAN single point with independent-particle optics (10 atoms, 432 k-points, 113 bands, k·p interpolation between the k-points): 36 s on 4 vCPUs (AMD EPYC)."]}}